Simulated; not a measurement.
{"formula": "Ru4ZnSi3", "space_group": "P4/mmm", "property": "orbital make-up of the electronic states", "method": {"name": "r²SCAN, with Löwdin's projections of the states", "program": "our DFT code", "known_error": "In our tests on 61 crystals, our DFT code and VASP agreed within 0.05 eV on a centre and 1 point on a share nine times in ten, but another choice of orbitals often changes a share by 10 to 60% of itself, and typically moves a centre by 0.1 eV, or by 0.3 for an early metal's d and 0.7 for a metal's p."}, "notes": ["Our DFT code projects the states on free atoms' orbitals, made orthogonal by Löwdin's method, and our own script averages over energy, so counts and shares are approximate.", "A shell's centre is the mean energy of the middle 80% of its filled states, over all its element's atoms, and its marks are the means around their 10% and 90% points. Its count includes its share of the bonds, so a formally empty shell has one too.", "In our tests against measurement (in arXiv:1505.05245 and arXiv:2007.11150), r²SCAN put the d states of Zn and Cd 1.6 to 3.2 eV too high.", "Energies are from the Fermi level, and states are counted down to −12 eV, or −17 for Zn 3d and Si 3p. A shell may have gaps between its marks, so its centre is a mean and needn't be a level. Weight in a distant band can pull a mark far out, and the centre too.", "Densities of states are of both spins, and are converged to about 5%, except beside narrow peaks and in dips. Those at the Fermi level are averaged over about 0.1 eV, so beside a steep edge they take in its tail.", "The rest of the states lies in shells that aren't named, such as most elements' outer s, or in no orbital, as between the atoms. Most metals' empty p shells aren't projected on, so their neighbours' counts and shares take in part of that weight."], "values": {"filled_shells": {"Ru 4d": {"electrons_per_atom": 7.6, "centre_eV": -2.71, "lower_mark_eV": -6.3, "upper_mark_eV": -0.6}, "Zn 3d": {"electrons_per_atom": 9.9, "centre_eV": -7.38, "lower_mark_eV": -7.6, "upper_mark_eV": -6.1}, "Si 3p": {"electrons_per_atom": 2.6, "centre_eV": -4.85, "lower_mark_eV": -8.2, "upper_mark_eV": -1.7}}, "states_at_the_fermi_level_per_eV_per_atom": 0.44, "mean_states_per_eV_per_atom_in_ranges_from_the_fermi_level": {"−1.5 to 0 eV": 0.88, "−0.3 to 0 eV": 0.61, "0 to 0.3 eV": 0.28, "0 to 1.5 eV": 0.18}, "shares_at_the_fermi_level_percent": {"Ru 4d": 80, "Si 3p": 9, "Zn 3d": 1, "the rest": 10}, "states_at_the_fermi_level_per_eV_per_atom_of_its_element": {"Ru 4d": 0.71, "Zn 3d": 0.041, "Si 3p": 0.11}}, "structure": {"cell": {"a": 4.128, "c": 5.869}, "sites": [["Ru", "4i", 0, 0.5, 0.2585], ["Zn", "1a", 0, 0, 0], ["Si", "1b", 0, 0, 0.5], ["Si", "1c", 0.5, 0.5, 0], ["Si", "1d", 0.5, 0.5, 0.5]], "relaxed_in": "r²SCAN", "starting_structure": "a calculated one from the Alexandria database"}, "ground_state": {"method": "r²SCAN", "program": "our DFT code", "energy_above_hull_meV_per_atom": 7, "magnetic_order": "none"}, "notes_on_the_results": {"notes": ["Within 1.5 eV of the Fermi level the density of states, per eV and atom and averaged over about 0.1 eV, is highest (1.18) at −1.25 eV. It stays above half of that from −2.88 to −0.12 eV, which reaches beyond those 1.5 eV. Within 1.5 eV of the Fermi level it is lowest (0.13) at +1.30 eV."]}, "run_times": {"this_property": ["Our DFT code, r²SCAN single point with density of states (8 atoms, 486 k-points, 2,816-point k-mesh for the density of states): 35 s on 4 vCPUs (AMD EPYC)."]}}